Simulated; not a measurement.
{"formula": "Sr2Pd4P3", "space_group": "I-4m2", "property": "orbital make-up of the electronic states", "method": {"name": "r²SCAN, with Löwdin's projections of the states", "program": "our DFT code", "known_error": "In our tests on 61 crystals, our DFT code and VASP agreed within 0.05 eV on a centre and 1 point on a share nine times in ten, but another choice of orbitals often changes a share by 10 to 60% of itself, and typically moves a centre by 0.1 eV, or by 0.3 for an early metal's d and 0.7 for a metal's p."}, "notes": ["Our DFT code projects the states on free atoms' orbitals, made orthogonal by Löwdin's method, and our own script averages over energy, so counts and shares are approximate.", "A shell's centre is the mean energy of the middle 80% of its filled states, over all its element's atoms, and its marks are the means around their 10% and 90% points. Its count includes its share of the bonds, so a formally empty shell has one too.", "Energies are from the Fermi level, and states are counted down to −12 eV, or −17 for P 3p. A shell may have gaps between its marks, so its centre is a mean and needn't be a level. Weight in a distant band can pull a mark far out, and the centre too.", "Densities of states are of both spins, and are converged to about 5%, except beside narrow peaks and in dips. Those at the Fermi level are averaged over about 0.1 eV, so beside a steep edge they take in its tail.", "The rest of the states lies in shells that aren't named, such as most elements' outer s, or in no orbital, as between the atoms. Most metals' empty p shells aren't projected on, so their neighbours' counts and shares take in part of that weight.", "The empty d shell of Sr is projected on for the shares, and not for the counts.", "The d shell of Sr is wide enough to take in part of the neighbours' states, so its weight at the Fermi level can be too high."], "values": {"filled_shells": {"Pd 4d": {"electrons_per_atom": 9.3, "centre_eV": -3.13, "lower_mark_eV": -5.1, "upper_mark_eV": -1.5}, "P 3p": {"electrons_per_atom": 4.0, "centre_eV": -3.54, "lower_mark_eV": -5.8, "upper_mark_eV": -0.6}}, "states_at_the_fermi_level_per_eV_per_atom": 0.35, "mean_states_per_eV_per_atom_in_ranges_from_the_fermi_level": {"−1.5 to 0 eV": 0.54, "−0.3 to 0 eV": 0.6, "0 to 0.3 eV": 0.28, "0 to 1.5 eV": 0.22}, "shares_at_the_fermi_level_percent": {"P 3p": 40, "Pd 4d": 38, "Sr 4d": 13, "the rest": 8}, "states_at_the_fermi_level_per_eV_per_atom_of_its_element": {"Sr 4d": 0.21, "Pd 4d": 0.3, "P 3p": 0.42}}, "structure": {"cell": {"a": 4.22, "c": 19.248}, "sites": [["Sr", "4e", 0, 0, 0.1286], ["Pd", "4e", 0, 0, 0.3032], ["Pd", "4f", 0, 0.5, 0.4996], ["P", "2c", 0, 0.5, 0.25], ["P", "4e", 0, 0, 0.4286]], "relaxed_in": "r²SCAN", "starting_structure": "a calculated one, made by putting other elements into a structure from the Materials Project or the Crystallography Open Database and relaxing it with the learned potential PET-OMat"}, "ground_state": {"method": "r²SCAN", "program": "our DFT code", "energy_above_hull_meV_per_atom": 0, "magnetic_order": "none"}, "notes_on_the_results": {"notes": ["Within 1.5 eV of the Fermi level the density of states, per eV and atom and averaged over about 0.1 eV, is highest (0.89) at −0.85 eV. It stays above half of that from −1.28 to −0.68 eV. Within 1.5 eV of the Fermi level it is lowest (0.15) at +0.70 eV."]}, "run_times": {"this_property": ["Our DFT code, r²SCAN single point with density of states, 2 runs (9 atoms, 9×9×9 k-mesh, 16×16×16 k-mesh for the density of states): 42 to 50 s each on 16 vCPUs (AMD EPYC).", "Of these, the runs added for the analysis of the shells (methods run: r²SCAN) used 11 vCPU-minutes.", "Of these, the runs added for the analysis of the Fermi level (methods run: r²SCAN) used 13 vCPU-minutes.", "A calculation may also rest on runs that weren't added for it."]}}